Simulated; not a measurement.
{"formula": "PmTmCl3", "space_group": "C2/m", "property": "refractive index and optical absorption", "method": {"name": "r²SCAN+rVV10 by independent particles, moved to HSE06's gap, without excitons, local fields, phonons or spin–orbit coupling", "program": "our DFT code", "known_error": "We have no test with 4f electrons held in the core, and in our tests on 54 other crystals with direct gaps over 1.2 eV, it missed the refractive index measured below the gap by 3% on average."}, "notes": ["The 4f electrons of Pm and Tm are held in the core, so every transition from or to them is missing, and the real crystal can absorb light below these onsets.", "The onsets share the error of HSE06's gap. In our tests on six semiconductors with 4f electrons in the core, HSE06's gap was narrower than the measured one, mostly an edge of absorption, by 0.35 eV on average and by up to 0.6.", "Coordinates of k are in the reciprocal axes of the conventional cell.", "The remaining notes are on the crystal's structure and ground state.", "Pm and Tm are calculated as trivalent, with their 4f electrons held in the core, so those moments and levels are left out. Their PAW files are pslibrary's, regenerated with an added f projector that was set by agreement with VASP."], "caution": "The crystal's structure or ground state is in some doubt; see the notes after the results.", "values": {"refractive_index_at_long_wavelengths": 2.73, "electronic_permittivity": 7.44, "refractive_index_at_589_nm": 2.58, "refractive_index_at_589_nm_by_polarisation": {"at 15° from a": 1.53, "along b": 3.27, "at 42° from c": 2.8}, "birefringence_at_long_wavelengths": 0.378, "birefringence_at_589_nm": 1.741, "abbe_number": null, "onset_of_direct_absorption_at_1_per_μm_eV": 1.32, "onset_above_band_gap_eV": 0.18, "onset_of_direct_absorption_at_10_per_μm_eV": 1.47, "direct_absorption_at_589_nm_per_μm": 30, "efficiency_of_an_ideal_solar_cell_0.5_μm_thick_by_direct_absorption_percent": 27.5}, "structure": {"cell": {"a": 15.019, "b": 3.805, "c": 10.24, "beta": 117.6}, "sites": [["Pm", "4i", 0.1387, 0, 0.2928], ["Tm", "4i", 0.4114, 0, 0.0497], ["Cl", "4i", 0.0566, 0, 0.7466], ["Cl", "4i", 0.2277, 0, 0.1106], ["Cl", "4i", 0.3477, 0, 0.4861]], "relaxed_in": "r²SCAN+rVV10", "starting_structure": "a calculated one from the Alexandria database"}, "ground_state": {"method": "r²SCAN+rVV10", "program": "our DFT code", "energy_above_hull_meV_per_atom": 5, "magnetic_order_without_4f_moments": "none"}, "notes_on_the_results": {"notes": ["Every transition is moved up by 0.41 eV, which makes the least direct gap 1.27 eV, as in HSE06. The band gap in HSE06 is 1.14 eV, and without phonons nothing is absorbed between the two.", "The transition across r²SCAN+rVV10's least direct gap, at a point near k = (0, 0.33, 0), is weak: its Kane energy 2|p|²/m is 0.04 eV, as a mean over polarisations. The first transition at that point whose mean Kane energy is 1 eV or more lies 2.30 eV higher.", "Some polarisation reaches 1 per μm at 1.27 eV, and at 1.41 eV all of them do, a spread of 0.14 eV. The first polarisation lies at 9° from a and the last at 44° from c, 82° apart.", "Up to 8 eV, the mean ε₂, smoothed by 0.1 eV, has 5 peaks, of which the lowest in energy and the most prominent are 7.6 at 1.6 eV, 8.6 at 2.0 eV, 6.2 at 2.7 eV and 2.9 at 6.3 eV.", "Light of 589 nm lies above the direct gap, so the index there is the real part of a complex one, which we haven't tested and which can change fast with the wavelength. The mean index doesn't rise from 656 nm to 486, where it is 3.35 and 2.61, so it has no Abbe number.", "Sunlight (AM1.5G) offers 42.9 mA/cm² above the band gap of 1.14 eV, of which a film 500 nm thick on a mirror, with no reflection at its front, absorbs 35.5 by direct transitions. With only the radiative loss of a perfect absorber with that gap, a film's efficiency would be 27.5%.", "The remaining notes are on the crystal's structure and ground state.", "The crystal's strongest bonds, judged by their lengths, formed layers before its relaxation, and now form a three-dimensional network.", "Tm's empty 4f level may really lie below the conduction band, and narrow the gap. Tm is really divalent in salts such as its diiodide, but is held trivalent here. This crystal's salt-forming anions can't take three electrons from each Tm, so it may really hold Tm²⁺, with another gap, volume and energy, or lie above a mixture that does. Going by its neighbours Nd and Sm, Pm is probably divalent in salts such as its diiodide, but is held trivalent here. This crystal's salt-forming anions can't take three electrons from each Pm, so it may really hold Pm²⁺, with another gap, volume and energy, or lie above a mixture that does."]}, "run_times": {"this_property": ["Our DFT code, HSE06 single point with band energies (10 atoms, 81 k-points, bands at 12 k-points): 21 min on 16 vCPUs (Intel Xeon).", "Our DFT code, r²SCAN+rVV10 single point with independent-particle optics (10 atoms, 144 k-points, 111 bands, k·p interpolation between the k-points): 1.8 min on 4 vCPUs (Intel Xeon).", "Our DFT code, r²SCAN+rVV10 single point with independent-particle optics (10 atoms, 144 k-points, 1 k-point for the optics, 36 empty bands): 56 s on 4 vCPUs (Intel Xeon).", "Together these used 5.7 vCPU-hours."]}}